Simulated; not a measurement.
{"formula": "CuMnS2", "space_group": "I-42d", "property": "magnetic ground state among collinear orders", "method": {"name": "r²SCAN", "program": "dft", "known_error": "On metals of V to Ni other than oxides and halides in our tests, it told rightly whether a magnet has a net moment or is an antiferromagnet in 82 of 96, made strong magnets' net moments 14% too large on average, and gave moments to 13 of 22 that have no magnetic order. Its competing phases and elements may have used any of our builds. Put on one zero, their energies agreed within 0.13 meV per atom in nine of ten, but about one magnetic run in fifty ended in another state."}, "notes": ["The moments are spins alone, and a site's is that within a sphere whose radius is about 0.4 of its atom's shortest bond.", "The polarisation is averaged over about 0.1 eV.", "Without a U, r²SCAN can turn an insulating sulfide or selenide with moments into a metal, as r²SCAN did GaV₄S₈ in our tests, though most such metals had no gap in HSE06 either.", "r²SCAN can give a metal moments that are too large, or that the real one lacks, and can choose the wrong order."], "caution": "Some of these results are doubtful; see the notes after them.", "values": {"magnetic_order": "ferromagnetic", "kind_of_order_is_decided_in_this_method": true, "net_moment_μB_per_formula_unit": 4.0, "magnetisation_T": 0.62, "site_moments_μB": {"Cu": -0.2, "Mn": 3.89, "S": -0.08}, "spin_polarisation_at_fermi_level_percent": 100, "whole_band_gap_of_the_insulating_spin_eV": 1.76, "list_of_orders": [{"order": "parallel spins", "energy_meV_per_magnetic_atom": 0}, {"order": "spins opposed in 1/4 of the Mn–Mn pairs at 3.77 Å, half at 5.32 Å and half at 6.52 Å", "energy_meV_per_magnetic_atom": 69}, {"order": "spins opposed in half of the Mn–Mn pairs at 3.77 Å, all at 5.32 Å and half at 6.52 Å", "energy_meV_per_magnetic_atom": 75}, {"order": "spins opposed in half of the Mn–Mn pairs at 3.77 Å, none at 5.32 Å and half at 6.52 Å", "energy_meV_per_magnetic_atom": 76}, {"order": "spins opposed in all of the Mn–Mn pairs at 3.77 Å, none at 5.32 Å and all at 6.52 Å", "energy_meV_per_magnetic_atom": 178}]}, "structure": {"cell": {"a": 5.317, "c": 10.72}, "sites": [["Cu", "4a", 0, 0, 0], ["Mn", "4b", 0, 0, 0.5], ["S", "8d", 0.2386, 0.25, 0.125]], "relaxed_in": "r²SCAN", "starting_structure": "a calculated one from the Open Quantum Materials Database"}, "ground_state": {"method": "r²SCAN", "program": "dft", "energy_above_hull_meV_per_atom": 14}, "notes_on_the_results": {"notes": ["By their coarse meshes of k-points, the list's energies can be several meV off.", "This is the lowest state found from seven collinear starts. The list's distances and energies, per Mn, are from rougher runs with fewer k-points, on the structure relaxed from parallel spins. With the two compared states relaxed and with the full k-points, the best other state of short period (spins opposed in half of the pairs at 3.77 Å, all at 5.32 Å and half at 6.52 Å) lies 74 meV per Mn higher. An order that turns over less often, as with two layers up and two down, or unevenly, as with one spin in four, lies closer to parallel spins, at +69 meV per Mn in the rougher runs, but isn't counted as the best other state. The list leaves out further states, from +94 up.", "The Mn ions lie on a symmetry axis and, by a rough count from the net moment, may have their d level partly filled, and no run started from a Jahn–Teller distortion that alternates from ion to ion. So r²SCAN could have missed a gap that needs such a distortion, or an order of the orbitals or charges.", "It is a half-metal, with its gap in the minority spin."]}}